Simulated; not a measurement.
{"property": "segregation of a dopant, solute or vacancy to a planar fault", "host": "Cu", "host_structure": "fcc", "fault": "extrinsic stacking fault on (1 1 1)", "guest": "Re on a site of Cu", "series": ["Guests on sites of Cu at the extrinsic stacking fault on (1 1 1) in fcc Cu"], "definition": "A segregation energy is that of the cell with the guest at a site, less that with it at the reference, 12.4 Å from the fault's middle. A negative one means that the fault binds the guest.", "method": "r²SCAN, with plane waves and PAW, in a fixed periodic cell of 156 sites, in which the faults lie 27 Å apart and the guest 8.8 Å from its images. The learned potential PET-MAD, which knows no charge, relaxed 15 starts, with the guest or its neighbours pushed off each site. r²SCAN relaxed every atom, from each ideal site, keeping each start's symmetry. The plane waves faded out smoothly about a cutoff of 450 eV, with Gaussian smearing of 0.2 eV, and energies are taken to zero width. It was relaxed on 4×4×1 k-points, and its energy is on 7×7×2. The DFT code's search for lower electronic states ran on each final structure, on the coarser mesh, and included magnetic ones. PBEsol and RPBE repeated the main sites as single points on r²SCAN's structures, at 360 and 360 eV. The structures were scaled by 0.997 for PBEsol and 1.027 for RPBE, which brings the pure host to that functional's own volume. There is no spin–orbit coupling, and no vibration or temperature. Neighbours are listed out to 3.08 Å, or to 1.22 times the nearest one's distance if that is more.", "known_errors": "No segregation energy has been checked directly. The changes that they imply in an intrinsic fault's energy missed their check against four measured alloys of Cu and Ag, with 5 to 10% of solute: all fell, as measured, but the median error was 75% (8 mJ/m²), and the three of Cu fell too far. Wider or longer cells, or denser k-meshes, moved the energies of ten substitutional solutes in nonmagnetic elemental metals by 0.005 eV (5%) on average, and at most by 0.02. Larger cells weren't tried in compounds. A search with three times the starts and no symmetry changed one of 13 cases drawn at random, none of them an interstitial, by over 0.01 eV. That was Ni in TiN, by 0.06, which can leave its site in several directions. A metal's expansion is an estimate, corrected by the finer mesh's stress and a guessed stiffness, and can differ by 0.05 Å from its relaxed structure's.", "segregation_energy_on_the_site_nearest_the_fault's_middle_eV": {"r2SCAN": 0.029, "PBEsol": 0.029, "RPBE": 0.029}, "agreement": "The methods agree on the sign. They span 0, or 0% of their mean size.", "lowest_site_near_the_fault": {"height_ang": -4.14, "segregation_energy_eV": {"r2SCAN": 0.008, "PBEsol": 0.009, "RPBE": 0.009}}, "sites": [{"height_ang": 0.0, "segregation_energy_eV": {"r2SCAN": 0.029, "PBEsol": 0.029, "RPBE": 0.029}, "r2SCAN": {"without_the_guest": {"stacking": "cubic", "neighbours_ang": "12 Cu at 2.529", "bader_charge_e": 0.0}, "neighbours_ang": "6 Cu at 2.553, 6 Cu at 2.562", "move_off_the_site_ang": 0.0, "bader_charge_e": 0.02, "segregation_on_the_coarser_mesh_eV": 0.026}}, {"height_ang": -2.07, "segregation_energy_eV": {"r2SCAN": 0.056, "PBEsol": 0.049, "RPBE": 0.051}, "r2SCAN": {"without_the_guest": {"stacking": "hexagonal", "neighbours_ang": "12 Cu at 2.530", "bader_charge_e": 0.0}, "neighbours_ang": "6 Cu at 2.555, 6 Cu at 2.567", "move_off_the_site_ang": 0.0, "bader_charge_e": 0.02, "segregation_on_the_coarser_mesh_eV": 0.056}}, {"height_ang": -4.14, "segregation_energy_eV": {"r2SCAN": 0.008, "PBEsol": 0.009, "RPBE": 0.009}, "r2SCAN": {"without_the_guest": {"stacking": "cubic", "neighbours_ang": "9 Cu at 2.528, 3 Cu at 2.532", "bader_charge_e": 0.0}, "neighbours_ang": "9 Cu at 2.556, 3 Cu at 2.562", "move_off_the_site_ang": 0.0, "bader_charge_e": 0.02, "segregation_on_the_coarser_mesh_eV": 0.009}}, {"height_ang": -10.33, "segregation_energy_eV": {"r2SCAN": 0.0}, "r2SCAN": {"without_the_guest": {"stacking": "cubic", "neighbours_ang": "12 Cu at 2.528", "bader_charge_e": 0.0}, "neighbours_ang": "9 Cu at 2.556, 3 Cu at 2.560", "move_off_the_site_ang": 0.0, "bader_charge_e": 0.01, "segregation_on_the_coarser_mesh_eV": -0.007}}, {"height_ang": -12.39, "role": "the reference", "stands_at_eV": 0.0, "r2SCAN": {"without_the_guest": {"stacking": "cubic", "neighbours_ang": "12 Cu at 2.528", "bader_charge_e": 0.0}, "neighbours_ang": "6 Cu at 2.555, 6 Cu at 2.560", "move_off_the_site_ang": 0.0, "bader_charge_e": 0.01}}], "change_in_the_fault's_energy_for_each_percent_of_those_sites_mJ_per_m2": {"about": "It's an estimate for dilute guests spread at random, with no segregation. One part sums the energies on the 5 atomic planes of Cu nearest the fault, and is uncertain by about 0.7, from the reference alone. The other is from the fault's own stress, as each per cent changes the lattice by +0.127%, taken as alike along all axes.", "r2SCAN": 5.0, "its_parts": {"from_the_sites": 4.6, "from_the_lattice": 0.4}}, "relaxation_volume_at_the_reference_from_the_cell's_pressure_r2SCAN_ang3": 4.3, "clean_fault_r2SCAN": {"energy_mJ_per_m2": 52.7, "expansion_along_the_normal_ang": 0.01, "volume_for_each_site_ang3": 11.43}, "perfect_crystal_r2SCAN": {"space_group": "Fm-3m (225)", "unstrained_cell_to_which_the_indices_refer": {"a_ang": 3.576, "b_ang": 3.576, "c_ang": 3.576, "alpha": 90.0, "beta": 90.0, "gamma": 90.0}, "bulk_modulus_at_fixed_shape_and_sites_GPa": 162}, "structures_r2SCAN": {"about": "The atoms are those nearest the guest, in Å from it, with z along the fault's normal.", "cell_ang": [[7.585, -4.379, 0.0], [0.0, 8.759, 0.0], [0.0, 0.0, 26.848]], "at_a_height_of_0.0_ang": ["Re 0.000 0.000 0.000", "Cu 1.277 2.211 0.000", "Cu 2.553 0.000 0.000", "Cu -1.277 -2.211 0.000", "Cu 1.277 -2.211 0.000", "Cu -2.553 0.000 0.000", "Cu -1.277 2.211 0.000", "Cu -1.276 -0.737 -2.096", "Cu 0.000 1.474 -2.096", "Cu -1.276 0.737 2.096", "Cu 1.276 -0.737 -2.096", "Cu 0.000 -1.474 2.096", "Cu 1.276 0.737 2.096", "Cu -2.530 -1.461 2.076", "Cu 2.530 1.461 -2.076", "Cu 2.530 -1.461 2.076", "Cu 0.000 -2.921 -2.076", "Cu 0.000 2.921 2.076", "Cu -2.530 1.461 -2.076", "Cu 0.000 0.000 -4.153", "Cu 0.000 0.000 4.153", "Cu 3.793 2.190 0.000", "Cu 0.000 4.379 0.000", "Cu 3.793 -2.190 0.000", "Cu -1.265 3.656 -2.073", "Cu -2.534 2.923 2.073", "Cu 2.534 -2.923 -2.073", "Cu 1.265 -3.656 2.073"], "at_the_reference": ["Re 0.000 0.000 0.000", "Cu 1.278 2.213 0.000", "Cu 2.555 0.000 0.000", "Cu -1.278 -2.213 0.000", "Cu 1.278 -2.213 0.000", "Cu -2.555 0.000 0.000", "Cu -1.278 2.213 0.000", "Cu 1.277 0.738 -2.092", "Cu -1.277 -0.738 2.092", "Cu 1.277 -0.738 2.092", "Cu 0.000 -1.475 -2.092", "Cu 0.000 1.475 2.092", "Cu -1.277 0.738 -2.092", "Cu 2.528 1.460 2.070", "Cu -2.528 -1.460 -2.070", "Cu 0.000 -2.920 2.070", "Cu 2.528 -1.460 -2.070", "Cu -2.528 1.460 2.070", "Cu 0.000 2.920 -2.070", "Cu 3.792 2.190 0.000", "Cu 0.000 -4.379 0.000", "Cu -3.792 2.190 0.000", "Cu 2.536 -2.924 2.071", "Cu 1.265 -3.658 -2.071", "Cu -1.265 3.658 2.071", "Cu -2.536 2.924 -2.071", "Cu 1.264 0.730 4.144", "Cu -1.264 -0.730 -4.145", "Cu 0.000 -1.460 4.144", "Cu 1.264 -0.730 -4.145"]}, "run_times": ["r²SCAN relaxation of the perfect crystal, in the DFT code (1 atoms): 12 s on 8 vCPUs (AMD EPYC).", "r²SCAN relaxation of a fault, with single points of it and of the perfect crystal, in the DFT code (13 atoms): 270 s on 16 vCPUs (AMD EPYC).", "a search of a guest's sites and forms on the learned potential PET-MAD (156 atoms): 77 s on 16 vCPUs (AMD EPYC).", "r²SCAN runs of the wide cell without a guest, in the DFT code, 2 runs (156 atoms): 130 to 492 s each on 16 vCPUs (AMD EPYC 9755, Intel Xeon).", "r²SCAN relaxation and single point of a guest at one site, in the DFT code, 5 runs (156 atoms): 1,752 to 3,227 s each on 16 vCPUs (AMD EPYC, AMD EPYC 9755, Intel Xeon).", "PBEsol search for the perfect crystal's volume, in the DFT code (1 atoms): 4 s on 8 vCPUs (AMD EPYC).", "PBEsol single points on r²SCAN's structures, in the DFT code, 4 runs (156 atoms): 785 to 1,117 s each on 16 vCPUs (AMD EPYC, Intel Xeon, Intel Xeon 6975P-C).", "RPBE search for the perfect crystal's volume, in the DFT code (1 atoms): 6 s on 8 vCPUs (AMD EPYC).", "RPBE single points on r²SCAN's structures, in the DFT code, 4 runs (156 atoms): 267 to 972 s each on 16 vCPUs (AMD EPYC, AMD EPYC 9755, Intel Xeon)."]}